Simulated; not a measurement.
{"formula": "Ca2Zn10Al", "space_group": "Pnnm", "property": "orbital make-up of the electronic states", "method": {"name": "r²SCAN, with Löwdin's projections of the states", "program": "our DFT code", "known_error": "In our tests on 61 crystals, our DFT code and VASP agreed within 0.05 eV on a centre and 1 point on a share nine times in ten, but another choice of orbitals often changes a share by 10 to 60% of itself, and typically moves a centre by 0.1 eV, or by 0.3 for an early metal's d and 0.7 for a metal's p."}, "notes": ["Our DFT code projects the states on free atoms' orbitals, made orthogonal by Löwdin's method, and our own script averages over energy, so counts and shares are approximate.", "A shell's centre is the mean energy of the middle 80% of its filled states, over all its element's atoms, and its marks are the means around their 10% and 90% points. Its count includes its share of the bonds, so a formally empty shell has one too.", "In our tests against measurement (in arXiv:1505.05245 and arXiv:2007.11150), r²SCAN put the d states of Zn and Cd 1.6 to 3.2 eV too high.", "Energies are from the Fermi level, and states are counted down to −17 eV. A shell may have gaps between its marks, so its centre is a mean and needn't be a level. Weight in a distant band can pull a mark far out, and the centre too.", "Densities of states are of both spins, and are converged to about 5%, except beside narrow peaks and in dips. Those at the Fermi level are averaged over about 0.1 eV, so beside a steep edge they take in its tail.", "The empty d shell of Ca is projected on for the shares, and not for the counts.", "The d shell of Ca is wide enough to take in part of the neighbours' states, so its weight at the Fermi level can be too high."], "caution": "Some of these results are doubtful; see the notes after them.", "structure": {"cell": {"a": 7.128, "b": 12.164, "c": 5.315}, "sites": [["Ca", "4g", 0.2386, 0.3998, 0], ["Zn", "4g", 0.113, 0.7886, 0], ["Zn", "4g", 0.3386, 1.0008, 0], ["Zn", "4g", 0.4969, 0.1932, 0], ["Zn", "8h", 0.1812, 0.1526, 0.26], ["Al", "2a", 0, 0, 0]], "relaxed_in": "r²SCAN", "starting_structure": "a calculated one from the Alexandria database"}, "values": {"filled_shells": {"Zn 3d": {"electrons_per_atom": 10.0, "centre_eV": -7.77, "lower_mark_eV": -8.4, "upper_mark_eV": -7.3}, "Al 3p": {"electrons_per_atom": 3.7, "centre_eV": -3.45, "lower_mark_eV": -7.8, "upper_mark_eV": -0.9}}, "states_at_the_fermi_level_per_eV_per_atom": 0.25, "mean_states_per_eV_per_atom_in_ranges_from_the_fermi_level": {"−1.5 to 0 eV": 0.33, "−0.3 to 0 eV": 0.23, "0 to 0.3 eV": 0.26, "0 to 1.5 eV": 0.27}, "shares_at_the_fermi_level_percent": {"Ca 3d": 29, "Al 3p": 9, "Zn 3d": 2, "the rest": 61}, "states_at_the_fermi_level_per_eV_per_atom_of_its_element": {"Ca 3d": 0.46, "Zn 3d": 0.006, "Al 3p": 0.28}}, "ground_state": {"method": "r²SCAN", "program": "our DFT code", "energy_above_hull_meV_per_atom": 60, "magnetic_order": "none"}, "notes_on_the_results": {"notes": ["Within 1.5 eV of the Fermi level the density of states, per eV and atom and averaged over about 0.1 eV, is highest (0.45) at −1.05 eV. Within 1.5 eV of the Fermi level it is lowest (0.18) at +0.75 eV.", "The rest of the states lies in shells that aren't named, such as most elements' outer s, or in no orbital, as between the atoms. At the Fermi level it is so large that the named shells are a poor description. Most metals' empty p shells aren't projected on, so their neighbours' counts and shares take in part of that weight."]}, "run_times": {"this_property": ["Our DFT code, r²SCAN single point with density of states, 2 runs (26 atoms, 105 k-points, 702-point k-mesh for the density of states): 87 to 94 s each on 16 vCPUs (Intel Xeon).", "Of these, the runs added for the analysis of the shells (methods run: r²SCAN) used 23 vCPU-minutes.", "Of these, the runs added for the analysis of the Fermi level (methods run: r²SCAN) used 25 vCPU-minutes.", "A calculation may also rest on runs that weren't added for it."]}}